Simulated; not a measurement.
{"material": "amorphous SiO₂/largely crystalline HfO₂ with an oxide layer of 50% Eu and 50% Rb", "family": "dipole layers between amorphous silica and largely crystalline hafnia", "design": {"dopant": "Eu", "codopant": "Rb", "share": 50}, "added_cations_1e14_per_cm2": {"Eu": 3.63, "Rb": 3.63}, "method": "Learned potentials made this structure. NEP89 quenched the two films, and PET-MAD relaxed them, and then, with every mass set to 25 u, melted the middle of the stack at 5000 K, held it at 3200 K for 4.5 ps, cooled it to 1400 K in 9 ps and then to 100 K, and relaxed it. r²SCAN in VASP at 420 eV (PAW, Γ point, dipole correction) then relaxed it for up to 12 steps, towards 0.12 eV/Å. Atoms tagged 0 stayed where the potentials put them, and those tagged 2 moved as one body. A threshold shift is the vacuum step of a blank, which is the same stack with a layer of HfO₂, less this stack's. The learned potential is poor for open 4f shells, so it melted Y in place of Eu, and only the DFT relaxation tells the two apart. There Eu is trivalent, with its 4f electrons held in the core, so their levels are left out of the gap. Our DFT code has no PAW file of Eu, Gd or Yb with 4f in the core, so VASP calculated these cells. The undoped ones are our DFT code's.", "check_against_measurements": "This method missed its check: for six elements, differences between mean shifts were 0.32 V off, where 0.25 was allowed and predicting no change gives 0.44. That supports a large change's direction, and not its size. The other quantities are unchecked. No measured shift was compared for Eu. No measured shift was compared for Rb.", "limits": "There is no silicon channel, gate metal or fixed charge, and the layer was put at the interface by hand. The potentials have no explicit long-range electrostatics. PET-MAD's energies favour large dipoles more than r²SCAN's do, so it probably exaggerates differences between layers. The slab's free faces can set its gap. The melt's height is fixed by an assumed volume for each oxide, which the added thickness mostly repeats.", "note": "This is one small glass. Its step scatters from glass to glass by 0.6 to 1.2 V, depending on the layer, so only the mean of many is a prediction. A state's shares are of its weight inside VASP's PAW spheres, and another division would give other shares.", "zero_of_the_shifts": "The blank only adds HfO₂ to HfO₂, which should shift nothing, yet its vacuum step lies 0.26 ± 0.05 V from that of the stack with no layer, for an unknown cause. So the zero of these shifts is unsure by about that much, and those from the blank were mostly more negative than the measured ones.", "threshold_shift_of_all_cells_V": {"mean": -1.35, "standard_error": 0.097, "cells": 124, "mean_from_the_stack_with_no_layer": -1.085}, "r2SCAN": {"vacuum_step_hafnia_less_silica_eV": -0.613, "slab_gap_eV": 3.8, "highest_filled_state_shares": {"O": 0.93, "Si": 0.0, "Hf": 0.04, "Eu": 0.03, "Rb": 0.0}, "lowest_empty_state_shares": {"O": 0.23, "Si": 0.0, "Hf": 0.77, "Eu": 0.01, "Rb": 0.0}, "threshold_shift_V": -1.009, "largest_force_left_eV_per_angstrom": 0.119, "dopants": {"Eu": {"effective_coordination_number": 4.96, "oxygen_bond_angstrom": 2.27, "share_of_its_oxygens_on_Si": 0.39, "share_of_its_oxygens_on_Hf": 0.67}, "Rb": {"effective_coordination_number": 5.81, "oxygen_bond_angstrom": 2.955, "share_of_its_oxygens_on_Si": 0.7, "share_of_its_oxygens_on_Hf": 0.43}}, "Si_O_Si_bridges": 43, "oxygens_on_one_Si": 10, "O_O_bonds": 0}, "structure_from_the_learned_potentials": {"cell_angstrom": [10.5, 10.5, 29.0], "elements": "O Si O Si O O O Si Si Si Si O O O O O O O Si O O O O O O O O Si Si O O O Si Si Si Si O O O O O Si O Si Si O O Si O O O Si Si Si O O Si O O O O O O O O O O Si Si O O Si O O O O Hf O Hf O Hf O O O O O O O Hf O O O O Hf O Hf Hf Hf Hf Hf O O O O O O O O Hf Hf O O O O O O O O Hf Hf O O Hf O Hf O O Hf O Hf O Hf O O Hf O Hf O Hf Hf O Hf O O Eu O Rb O Rb O Eu O O Eu Rb O O O Eu Rb", "tags": "1110001101110111100011001101110100101100111100011110000000010000010000011221121111111212211212212211222212111121112221121222222221121121221211221111111111111111", "positions_angstrom": [[10.149, 1.272, 14.377], [1.913, 1.983, 11.896], [6.64, 2.618, 9.879], [8.991, 2.382, 6.334], [5.299, 9.043, 7.233], [9.316, 6.219, 5.248], [1.974, 0.966, 13.175], [5.942, 1.212, 16.724], [4.609, 7.704, 7.816], [2.06, 4.75, 11.333], [9.275, 1.994, 11.159], [1.744, 9.902, 10.021], [9.418, 9.768, 7.596], [0.111, 9.947, 12.236], [7.225, 5.244, 9.809], [3.122, 5.981, 11.453], [4.395, 5.137, 9.494], [3.86, 3.095, 8.122], [1.38, 1.75, 6.693], [6.755, 5.609, 5.241], [2.455, 3.48, 12.31], [4.476, 7.662, 9.45], [10.026, 8.776, 5.247], [5.055, 3.831, 5.982], [6.828, 4.098, 12.24], [8.769, 1.061, 9.886], [8.08, 2.36, 7.688], [4.481, 6.401, 10.535], [10.225, 6.41, 11.217], [8.965, 6.82, 12.078], [10.437, 7.407, 7.446], [9.998, 0.657, 18.537], [5.292, 5.45, 5.914], [2.692, 6.386, 6.265], [2.539, 0.679, 9.366], [8.342, 5.941, 8.874], [5.544, 6.73, 11.657], [9.796, 5.946, 9.701], [0.071, 2.704, 6.607], [8.96, 0.892, 5.63], [1.989, 4.251, 9.787], [0.568, 0.17, 13.663], [0.622, 5.211, 11.882], [0.607, 9.164, 10.907], [9.948, 10.167, 6.098], [8.339, 5.241, 7.433], [8.464, 3.611, 5.415], [7.519, 1.576, 8.967], [0.911, 7.612, 11.272], [0.856, 9.45, 14.699], [2.892, 1.562, 10.679], [4.161, 2.634, 6.6], [5.199, 0.071, 7.748], [8.218, 5.172, 5.814], [0.951, 0.298, 6.095], [2.693, 2.35, 5.928], [10.4, 7.28, 5.815], [2.547, 5.174, 7.358], [3.906, 0.121, 8.727], [9.866, 8.972, 9.912], [8.208, 7.57, 8.715], [5.4, 6.366, 7.281], [3.919, 6.022, 5.231], [6.625, 0.3, 8.456], [1.715, 1.569, 8.257], [0.396, 2.009, 11.338], [4.995, 1.237, 6.622], [9.597, 8.398, 8.446], [3.162, 4.442, 8.686], [3.12, 7.67, 7.159], [1.366, 6.71, 5.414], [7.309, 3.881, 10.721], [6.549, 4.882, 17.676], [1.903, 9.673, 23.765], [1.904, 6.175, 23.769], [7.76, 7.346, 17.614], [1.295, 0.97, 19.317], [1.901, 2.673, 23.765], [6.964, 8.604, 16.042], [10.482, 8.123, 18.031], [4.957, 6.25, 17.969], [5.557, 6.001, 19.93], [3.079, 2.301, 19.527], [1.48, 4.477, 18.54], [8.793, 9.734, 16.15], [4.308, 4.425, 21.755], [8.975, 6.9, 15.333], [9.558, 4.431, 21.754], [3.054, 7.924, 23.341], [5.078, 9.687, 20.145], [1.252, 9.623, 20.227], [9.561, 7.923, 21.756], [1.41, 7.064, 16.175], [3.05, 0.924, 23.338], [6.829, 0.926, 21.952], [10.198, 8.268, 15.998], [0.468, 9.673, 22.236], [5.719, 6.175, 22.24], [1.275, 6.459, 18.043], [10.056, 4.435, 19.578], [9.555, 0.93, 21.753], [1.583, 4.425, 21.951], [9.594, 9.677, 23.704], [9.592, 2.678, 23.705], [9.86, 5.486, 17.771], [9.596, 6.175, 23.711], [5.247, 7.558, 16.6], [6.65, 2.076, 15.579], [3.154, 8.78, 20.071], [6.869, 4.418, 19.625], [6.833, 4.426, 21.949], [0.426, 2.627, 20.171], [8.147, 9.305, 19.814], [3.102, 10.367, 18.796], [4.304, 0.925, 21.755], [7.155, 6.175, 23.768], [4.345, 9.676, 23.713], [0.363, 6.338, 20.062], [4.738, 1.062, 19.401], [8.3, 0.926, 23.337], [3.112, 7.303, 18.767], [4.345, 6.172, 23.709], [8.304, 7.924, 23.339], [1.588, 7.924, 21.949], [3.051, 4.423, 23.339], [7.152, 2.677, 23.766], [6.835, 7.924, 21.951], [5.715, 2.676, 22.239], [7.154, 9.674, 23.766], [8.918, 7.626, 19.303], [6.576, 1.001, 18.234], [5.716, 9.674, 22.24], [4.49, 1.871, 17.25], [8.307, 5.758, 19.942], [0.465, 2.675, 22.236], [8.461, 3.214, 19.179], [8.302, 4.426, 23.339], [1.579, 0.924, 21.949], [8.26, 5.324, 16.483], [0.467, 6.176, 22.239], [5.859, 2.652, 20.153], [2.835, 3.216, 17.822], [4.31, 7.93, 21.758], [4.342, 2.674, 23.708], [7.167, 6.368, 13.127], [6.731, 8.194, 14.177], [4.544, 3.78, 14.553], [8.915, 3.53, 10.74], [7.297, 9.461, 11.483], [8.391, 1.584, 12.412], [7.975, 2.936, 14.104], [7.189, 4.934, 14.776], [5.76, 10.215, 16.162], [8.247, 0.898, 19.777], [3.19, 9.61, 16.258], [3.752, 4.899, 17.164], [9.084, 3.476, 15.989], [1.471, 1.842, 17.288], [9.839, 1.484, 16.523], [2.764, 7.398, 13.756]]}, "structure_after_r2SCAN": {"cell_angstrom": [10.5, 10.5, 29.0], "elements": "O Si O Si O O O Si Si Si Si O O O O O O O Si O O O O O O O O Si Si O O O Si Si Si Si O O O O O Si O Si Si O O Si O O O Si Si Si O O Si O O O O O O O O O O Si Si O O Si O O O O Hf O Hf O Hf O O O O O O O Hf O O O O Hf O Hf Hf Hf Hf Hf O O O O O O O O Hf Hf O O O O O O O O Hf Hf O O Hf O Hf O O Hf O Hf O Hf O O Hf O Hf O Hf Hf O Hf O O Eu O Rb O Rb O Eu O O Eu Rb O O O Eu Rb", "tags": "1110001101110111100011001101110100101100111100011110000000010000010000011221121111111212211212212211222212111121112221121222222221121121221211221111111111111111", "positions_angstrom": [[10.157, 1.299, 14.247], [1.916, 1.955, 11.891], [6.647, 2.596, 9.867], [8.991, 2.382, 6.334], [5.299, 9.043, 7.233], [9.316, 6.219, 5.248], [1.996, 0.911, 13.144], [5.901, 1.209, 16.592], [4.609, 7.704, 7.816], [2.062, 4.729, 11.34], [9.29, 1.944, 11.113], [1.76, 9.903, 9.992], [9.418, 9.768, 7.596], [0.152, 9.884, 12.213], [7.235, 5.23, 9.804], [3.146, 5.937, 11.466], [4.399, 5.141, 9.478], [3.86, 3.095, 8.122], [1.38, 1.75, 6.693], [6.755, 5.609, 5.241], [2.425, 3.456, 12.321], [4.459, 7.658, 9.444], [10.026, 8.776, 5.247], [5.055, 3.831, 5.982], [6.813, 4.077, 12.206], [8.814, 1.046, 9.813], [8.08, 2.36, 7.688], [4.482, 6.394, 10.534], [10.271, 6.414, 11.152], [9.018, 6.902, 11.97], [10.437, 7.407, 7.446], [10.054, 0.582, 18.446], [5.292, 5.45, 5.914], [2.692, 6.386, 6.265], [2.546, 0.688, 9.363], [8.342, 5.941, 8.874], [5.551, 6.745, 11.638], [9.819, 5.918, 9.65], [0.071, 2.704, 6.607], [8.96, 0.892, 5.63], [1.997, 4.236, 9.789], [0.572, 0.14, 13.626], [0.616, 5.202, 11.853], [0.646, 9.135, 10.872], [9.948, 10.167, 6.098], [8.339, 5.241, 7.433], [8.464, 3.611, 5.415], [7.529, 1.561, 8.956], [0.989, 7.578, 11.164], [0.808, 9.451, 14.701], [2.912, 1.56, 10.677], [4.161, 2.634, 6.6], [5.199, 0.071, 7.748], [8.218, 5.172, 5.814], [0.951, 0.298, 6.095], [2.693, 2.35, 5.928], [10.4, 7.28, 5.815], [2.547, 5.174, 7.358], [3.906, 0.121, 8.727], [9.885, 8.961, 9.903], [8.208, 7.57, 8.715], [5.4, 6.366, 7.281], [3.919, 6.022, 5.231], [6.625, 0.3, 8.456], [1.715, 1.569, 8.257], [0.409, 1.964, 11.303], [4.995, 1.237, 6.622], [9.597, 8.398, 8.446], [3.162, 4.442, 8.686], [3.12, 7.67, 7.159], [1.366, 6.71, 5.414], [7.314, 3.859, 10.704], [6.556, 4.944, 17.576], [1.923, 9.633, 23.601], [1.924, 6.135, 23.605], [7.954, 7.37, 17.391], [1.321, 0.94, 19.215], [1.921, 2.633, 23.601], [6.93, 8.664, 15.99], [10.581, 8.093, 17.918], [4.917, 6.214, 17.906], [5.574, 5.955, 19.821], [3.097, 2.287, 19.398], [1.46, 4.419, 18.382], [8.771, 9.694, 16.024], [4.328, 4.385, 21.592], [9.026, 6.795, 15.093], [9.578, 4.391, 21.59], [3.074, 7.884, 23.177], [5.103, 9.654, 20.0], [1.277, 9.586, 20.097], [9.581, 7.883, 21.592], [1.401, 7.02, 16.02], [3.07, 0.884, 23.174], [6.849, 0.886, 21.788], [10.148, 8.185, 15.92], [0.488, 9.633, 22.072], [5.739, 6.135, 22.076], [1.322, 6.404, 17.877], [10.082, 4.404, 19.419], [9.575, 0.89, 21.589], [1.603, 4.385, 21.787], [9.614, 9.637, 23.54], [9.612, 2.638, 23.541], [9.899, 5.52, 17.642], [9.616, 6.135, 23.547], [5.297, 7.606, 16.661], [6.693, 2.079, 15.513], [3.168, 8.748, 19.954], [6.909, 4.395, 19.481], [6.853, 4.386, 21.786], [0.424, 2.596, 20.02], [8.184, 9.218, 19.641], [3.121, 10.348, 18.701], [4.324, 0.885, 21.591], [7.175, 6.135, 23.604], [4.365, 9.636, 23.549], [0.398, 6.293, 19.918], [4.736, 1.032, 19.294], [8.32, 0.886, 23.173], [3.12, 7.277, 18.662], [4.365, 6.132, 23.545], [8.324, 7.884, 23.176], [1.608, 7.884, 21.785], [3.071, 4.383, 23.175], [7.172, 2.637, 23.602], [6.855, 7.884, 21.787], [5.735, 2.636, 22.075], [7.174, 9.634, 23.602], [9.017, 7.569, 19.172], [6.515, 0.92, 18.09], [5.736, 9.634, 22.076], [4.469, 1.897, 17.097], [8.337, 5.731, 19.778], [0.485, 2.635, 22.072], [8.487, 3.22, 18.943], [8.322, 4.386, 23.175], [1.599, 0.884, 21.785], [8.278, 5.34, 16.37], [0.487, 6.136, 22.076], [5.905, 2.613, 19.996], [2.841, 3.178, 17.696], [4.33, 7.89, 21.594], [4.362, 2.634, 23.544], [7.239, 6.4, 13.128], [6.669, 8.225, 14.151], [4.578, 3.837, 14.423], [8.919, 3.496, 10.747], [7.31, 9.45, 11.474], [8.38, 1.472, 12.318], [8.017, 2.93, 14.008], [7.126, 4.924, 14.756], [5.689, 10.243, 15.964], [8.232, 0.852, 19.642], [3.135, 9.619, 16.188], [3.71, 4.903, 17.052], [9.145, 3.543, 15.873], [1.493, 1.799, 17.188], [9.825, 1.482, 16.443], [2.914, 7.475, 13.71]]}, "run_times": ["melt and quench of 2 cells with the learned potential PET-MAD, 64 runs (160 atoms): 1,997 to 6,272 s each on 4 vCPUs (AMD EPYC, Intel Xeon).", "r²SCAN relaxation in VASP, 124 runs (160 atoms): 859 to 5,820 s each on 16 vCPUs (AMD EPYC, Intel Xeon).", "HSE06 single point in VASP, 4 runs (160 atoms): 1,174 to 1,704 s each on 16 vCPUs (AMD EPYC).", "r²SCAN relaxation in VASP, with no result as it passed its time limit: 24,004 s on 16 vCPUs (AMD EPYC)."]}